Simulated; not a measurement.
{"material": "amorphous SiO₂/largely crystalline HfO₂ with an oxide layer of 75% Ac and 25% Ga", "family": "dipole layers between amorphous silica and largely crystalline hafnia", "design": {"dopant": "Ac", "codopant": "Ga", "share": 25}, "added_cations_1e14_per_cm2": {"Ac": 5.44, "Ga": 1.81}, "method": "Learned potentials made this structure. NEP89 quenched the two films, and PET-MAD relaxed them, and then, with every mass set to 25 u, melted the middle of the stack at 5000 K, held it at 3200 K for 4.5 ps, cooled it to 1400 K in 9 ps and then to 100 K, and relaxed it. r²SCAN at 500 eV (PAW, Γ point, dipole correction) then relaxed it for up to 12 steps, towards 0.12 eV/Å. Atoms tagged 0 stayed where the potentials put them, and those tagged 2 moved as one body. The undoped stacks' and crystalline oxides' values were calculated beforehand in the DFT code, with the same PAW files. A threshold shift is the vacuum step of a blank, which is the same stack with a layer of HfO₂, less this stack's.", "check_against_measurements": "This method missed its check: for six elements, differences between mean shifts were 0.32 V off, where 0.25 was allowed and predicting no change gives 0.44. That supports a large change's direction, and not its size. The other quantities are unchecked. No measured shift was compared for Ac. No measured shift was compared for Ga.", "limits": "There is no silicon channel, gate metal or fixed charge, and the layer was put at the interface by hand. The potentials have no explicit long-range electrostatics. PET-MAD's energies favour large dipoles more than r²SCAN's do, so it probably exaggerates differences between layers. The slab's free faces can set its gap. The melt's height is fixed by an assumed volume for each oxide, which the added thickness mostly repeats.", "note": "This is one small glass. Its step scatters from glass to glass by 0.6 to 1.2 V, depending on the layer, so only the mean of many is a prediction. A state's shares are as the DFT code divides it among the atoms, and another division would give other shares.", "zero_of_the_shifts": "The blank only adds HfO₂ to HfO₂, which should shift nothing, yet its vacuum step lies 0.26 ± 0.05 V from that of the stack with no layer, for an unknown cause. So the zero of these shifts is unsure by about that much, and those from the blank were mostly more negative than the measured ones.", "threshold_shift_of_all_cells_V": {"mean": -0.491, "standard_error": 0.072, "cells": 126, "mean_from_the_stack_with_no_layer": -0.238}, "r2SCAN": {"vacuum_step_hafnia_less_silica_eV": -0.955, "slab_gap_eV": 4.086, "highest_filled_state_shares": {"Si": 0.0, "O": 0.94, "Hf": 0.01, "Ac": 0.02, "Ga": 0.02}, "lowest_empty_state_shares": {"Si": 0.03, "O": 0.64, "Hf": 0.07, "Ac": 0.2, "Ga": 0.05}, "threshold_shift_V": -0.441, "largest_force_left_eV_per_angstrom": 0.098, "dopants": {"Ac": {"effective_coordination_number": 5.27, "oxygen_bond_angstrom": 2.52, "share_of_its_oxygens_on_Si": 0.19, "share_of_its_oxygens_on_Hf": 0.67}, "Ga": {"effective_coordination_number": 3.92, "oxygen_bond_angstrom": 1.839, "share_of_its_oxygens_on_Si": 0.38, "share_of_its_oxygens_on_Hf": 0.38}}, "Si_O_Si_bridges": 45, "oxygens_on_one_Si": 6, "O_O_bonds": 0}, "structure_from_the_learned_potentials": {"cell_angstrom": [10.5, 10.5, 29.0], "elements": "Si O O Si O O O O O O O O O O Si O O O O Si O Si O Si O O O Si O O Si O Si Si O O O O O Si O O Si Si Si Si Si O O O O O O Si Si O O O Si Si Si Si O O O O O O Si Si O O O O Hf O O Hf Hf O O Hf O O O O O Hf Hf O O Hf Hf O O Hf O O O O O Hf O O O Hf Hf Hf O O Hf O O O Hf O O O O O O O O Hf O Hf Hf Hf Hf O O O O O O O O Hf Hf Hf Hf O O O Ac O O Ac O O O Ac Ga O O Ac Ac Ga O O O O Ac O", "tags": "10011111001101001000000010101101100110010001010000011001001111001111100122122122222111111222112121112121222112121222112211221121211122121222111111111111111111111111", "positions_angstrom": [[5.342, 5.359, 9.781], [6.033, 1.217, 6.123], [3.886, 8.082, 8.439], [3.137, 4.367, 11.94], [1.063, 1.38, 11.71], [10.462, 6.782, 11.492], [10.111, 0.527, 9.672], [6.766, 4.703, 10.25], [4.447, 2.524, 7.85], [1.002, 2.716, 5.086], [4.592, 6.386, 16.204], [7.541, 2.528, 11.294], [8.086, 0.843, 7.809], [1.423, 7.939, 9.555], [3.244, 1.565, 8.379], [6.092, 9.52, 7.655], [2.304, 7.704, 12.046], [9.304, 9.105, 7.858], [6.905, 5.936, 5.851], [1.547, 9.244, 5.69], [5.449, 5.414, 8.102], [9.769, 4.477, 8.319], [0.288, 3.91, 7.218], [2.596, 6.413, 5.813], [6.597, 0.296, 12.115], [10.462, 9.365, 5.411], [7.918, 9.882, 9.978], [6.982, 0.121, 6.825], [3.249, 2.752, 12.274], [4.079, 4.606, 10.573], [2.14, 1.703, 5.701], [9.246, 4.486, 11.478], [5.782, 7.286, 12.044], [4.805, 9.402, 8.626], [7.857, 9.764, 5.757], [8.825, 3.421, 9.127], [0.337, 10.178, 16.338], [8.753, 5.523, 7.628], [1.642, 5.239, 5.215], [2.677, 1.45, 11.489], [5.622, 3.816, 5.95], [9.032, 7.354, 5.794], [8.516, 5.862, 6.064], [7.729, 1.403, 12.438], [4.952, 2.414, 6.299], [10.398, 0.37, 11.271], [9.152, 8.893, 6.222], [4.192, 6.049, 5.793], [2.104, 0.169, 5.149], [2.278, 7.878, 5.108], [9.487, 4.816, 5.203], [2.871, 1.787, 9.914], [0.289, 9.324, 11.609], [5.515, 5.344, 6.466], [2.284, 7.912, 8.19], [5.316, 9.572, 10.153], [2.138, 6.531, 7.368], [2.01, 1.713, 7.337], [8.904, 10.357, 8.807], [1.042, 7.949, 11.119], [0.143, 5.23, 11.043], [8.086, 3.818, 10.515], [3.814, 0.082, 8.217], [1.738, 9.137, 7.293], [0.211, 5.176, 9.436], [9.188, 0.699, 12.302], [5.289, 6.8, 10.557], [3.342, 0.145, 12.104], [6.702, 9.649, 10.978], [0.465, 4.179, 5.628], [3.65, 2.209, 5.351], [4.836, 8.232, 13.016], [7.347, 10.079, 23.848], [2.099, 3.068, 23.865], [7.485, 8.136, 19.772], [2.099, 10.072, 23.853], [4.542, 6.565, 23.914], [2.446, 8.314, 19.775], [5.971, 3.068, 22.374], [9.786, 3.072, 23.911], [7.346, 3.075, 23.841], [0.726, 10.073, 22.381], [9.788, 6.575, 23.905], [5.93, 2.902, 16.161], [3.255, 3.094, 16.122], [1.085, 8.223, 18.243], [3.485, 6.519, 19.928], [4.664, 3.106, 17.73], [7.438, 4.853, 19.721], [2.099, 6.575, 23.863], [4.542, 3.062, 23.909], [0.728, 3.074, 22.39], [2.304, 4.767, 19.759], [8.619, 5.391, 18.073], [10.112, 4.822, 22.096], [5.036, 9.995, 18.381], [2.135, 8.32, 21.901], [8.975, 0.958, 18.466], [6.535, 10.031, 20.078], [3.41, 4.942, 17.964], [7.383, 8.322, 21.896], [10.174, 6.664, 18.648], [10.11, 8.324, 22.09], [9.513, 3.278, 16.55], [2.138, 4.825, 21.908], [8.641, 8.323, 23.478], [3.391, 1.315, 23.486], [7.45, 1.53, 19.815], [0.978, 6.567, 20.239], [7.385, 4.83, 21.892], [2.474, 1.344, 19.778], [4.542, 10.065, 23.912], [8.75, 6.569, 20.153], [9.788, 10.073, 23.904], [8.638, 1.323, 23.475], [7.382, 1.323, 21.89], [1.114, 1.425, 18.182], [6.165, 6.573, 20.162], [10.11, 1.326, 22.091], [4.855, 1.316, 22.09], [3.532, 3.07, 19.667], [6.308, 3.105, 20.314], [4.86, 4.819, 22.099], [3.391, 8.315, 23.487], [6.199, 1.384, 18.277], [4.819, 6.499, 18.347], [8.638, 4.822, 23.478], [10.488, 10.037, 18.306], [5.972, 10.068, 22.379], [1.012, 3.036, 20.237], [6.302, 6.173, 13.037], [3.6, 10.088, 19.998], [2.135, 1.327, 21.902], [4.859, 8.316, 22.096], [9.06, 8.581, 18.553], [7.348, 6.574, 23.857], [8.168, 9.35, 15.206], [0.729, 6.573, 22.387], [5.977, 6.569, 22.384], [3.394, 4.816, 23.492], [10.264, 2.979, 18.422], [6.299, 8.142, 18.084], [0.98, 10.09, 20.142], [8.736, 3.196, 19.693], [6.21, 7.931, 15.276], [2.259, 9.226, 14.501], [7.049, 8.276, 11.741], [10.285, 8.506, 14.802], [0.78, 4.795, 18.324], [1.538, 4.665, 11.653], [3.702, 1.109, 17.991], [2.533, 5.301, 15.73], [8.972, 5.073, 16.284], [7.58, 5.59, 15.276], [10.349, 6.442, 16.225], [7.572, 1.095, 16.144], [6.043, 4.146, 14.148], [3.181, 9.021, 12.93], [3.767, 8.361, 18.168], [7.479, 2.061, 13.869], [5.232, 10.11, 16.313], [5.936, 4.731, 18.318], [2.706, 0.684, 15.866], [3.6, 5.001, 13.356]]}, "structure_after_r2SCAN": {"cell_angstrom": [10.5, 10.5, 29.0], "elements": "Si O O Si O O O O O O O O O O Si O O O O Si O Si O Si O O O Si O O Si O Si Si O O O O O Si O O Si Si Si Si Si O O O O O O Si Si O O O Si Si Si Si O O O O O O Si Si O O O O Hf O O Hf Hf O O Hf O O O O O Hf Hf O O Hf Hf O O Hf O O O O O Hf O O O Hf Hf Hf O O Hf O O O Hf O O O O O O O O Hf O Hf Hf Hf Hf O O O O O O O O Hf Hf Hf Hf O O O Ac O O Ac O O O Ac Ga O O Ac Ac Ga O O O O Ac O", "tags": "10011111001101001000000010101101100110010001010000011001001111001111100122122122222111111222112121112121222112121222112211221121211122121222111111111111111111111111", "positions_angstrom": [[5.37, 5.274, 9.753], [6.033, 1.217, 6.123], [3.886, 8.082, 8.439], [3.181, 4.301, 11.874], [1.142, 1.276, 11.718], [10.558, 6.698, 11.551], [10.194, 0.472, 9.633], [6.795, 4.608, 10.188], [4.447, 2.524, 7.85], [1.002, 2.716, 5.086], [5.072, 6.109, 15.99], [7.567, 2.37, 11.117], [8.086, 0.843, 7.809], [1.356, 7.904, 9.497], [3.244, 1.565, 8.379], [6.092, 9.52, 7.655], [2.438, 7.664, 11.863], [9.304, 9.105, 7.858], [6.905, 5.936, 5.851], [1.547, 9.244, 5.69], [5.449, 5.414, 8.102], [9.769, 4.477, 8.319], [0.288, 3.91, 7.218], [2.596, 6.413, 5.813], [6.65, 0.176, 12.123], [10.462, 9.365, 5.411], [7.939, 9.938, 9.958], [6.982, 0.121, 6.825], [3.309, 2.698, 12.249], [4.096, 4.516, 10.489], [2.14, 1.703, 5.701], [9.274, 4.383, 11.436], [5.936, 7.159, 11.928], [4.805, 9.402, 8.626], [7.857, 9.764, 5.757], [8.863, 3.372, 9.071], [0.654, 10.044, 16.098], [8.753, 5.523, 7.628], [1.642, 5.239, 5.215], [2.747, 1.398, 11.47], [5.622, 3.816, 5.95], [9.032, 7.354, 5.794], [8.516, 5.862, 6.064], [7.774, 1.327, 12.333], [4.952, 2.414, 6.299], [10.466, 0.299, 11.238], [9.152, 8.893, 6.222], [4.192, 6.049, 5.793], [2.104, 0.169, 5.149], [2.278, 7.878, 5.108], [9.487, 4.816, 5.203], [2.864, 1.785, 9.9], [0.345, 9.248, 11.588], [5.515, 5.344, 6.466], [2.284, 7.912, 8.19], [5.341, 9.53, 10.141], [2.138, 6.531, 7.368], [2.01, 1.713, 7.337], [8.932, 10.37, 8.798], [1.087, 7.88, 11.077], [0.167, 5.153, 11.034], [8.109, 3.724, 10.465], [3.814, 0.082, 8.217], [1.738, 9.137, 7.293], [0.194, 5.201, 9.423], [9.241, 0.646, 12.215], [5.328, 6.718, 10.485], [3.465, 0.101, 12.032], [6.747, 9.575, 10.943], [0.465, 4.179, 5.628], [3.65, 2.209, 5.351], [5.033, 8.146, 12.874], [7.849, 9.855, 23.582], [2.601, 2.844, 23.6], [7.95, 7.924, 19.502], [2.601, 9.849, 23.588], [5.044, 6.341, 23.649], [2.916, 8.099, 19.495], [6.473, 2.844, 22.108], [10.288, 2.848, 23.646], [7.848, 2.852, 23.576], [1.228, 9.85, 22.116], [10.29, 6.352, 23.64], [6.546, 2.788, 16.145], [3.871, 2.941, 15.847], [1.546, 8.009, 17.957], [3.954, 6.314, 19.69], [5.144, 2.897, 17.534], [7.915, 4.64, 19.462], [2.601, 6.352, 23.598], [5.044, 2.839, 23.644], [1.23, 2.851, 22.125], [2.78, 4.556, 19.511], [9.082, 5.157, 17.817], [10.614, 4.599, 21.83], [5.502, 9.786, 18.11], [2.637, 8.097, 21.636], [9.48, 0.764, 18.271], [7.014, 9.799, 19.859], [3.89, 4.712, 17.777], [7.885, 8.099, 21.631], [10.631, 6.451, 18.375], [10.612, 8.1, 21.824], [10.007, 3.066, 16.3], [2.64, 4.602, 21.643], [9.143, 8.1, 23.213], [3.893, 1.092, 23.221], [7.924, 1.302, 19.557], [1.445, 6.35, 19.968], [7.887, 4.607, 21.627], [2.952, 1.125, 19.516], [5.044, 9.842, 23.646], [9.222, 6.353, 19.884], [10.29, 9.85, 23.639], [9.14, 1.099, 23.21], [7.884, 1.1, 21.624], [1.604, 1.21, 17.907], [6.646, 6.377, 19.926], [10.612, 1.103, 21.826], [5.357, 1.093, 21.824], [3.993, 2.858, 19.482], [6.779, 2.873, 20.051], [5.362, 4.596, 21.833], [3.893, 8.091, 23.222], [6.694, 1.09, 18.04], [5.294, 6.29, 18.101], [9.14, 4.599, 23.213], [10.942, 9.822, 18.047], [6.475, 9.845, 22.114], [1.467, 2.809, 19.979], [6.495, 6.049, 12.893], [4.073, 9.868, 19.735], [2.637, 1.104, 21.636], [5.361, 8.093, 21.831], [9.529, 8.364, 18.296], [7.85, 6.351, 23.592], [8.562, 9.205, 14.927], [1.231, 6.35, 22.121], [6.479, 6.346, 22.118], [3.896, 4.593, 23.226], [10.732, 2.748, 18.182], [6.754, 7.932, 17.829], [1.459, 9.878, 19.89], [9.196, 2.991, 19.427], [6.608, 7.804, 15.053], [2.56, 9.05, 14.36], [7.181, 8.152, 11.544], [10.662, 8.283, 14.573], [1.272, 4.564, 18.056], [1.57, 4.543, 11.567], [4.179, 0.938, 17.772], [2.81, 5.15, 15.666], [9.388, 4.848, 16.02], [8.037, 5.471, 15.036], [10.813, 6.181, 16.024], [8.122, 0.958, 15.899], [6.154, 4.106, 14.223], [3.396, 8.915, 12.759], [4.214, 8.138, 17.906], [7.591, 2.051, 13.728], [5.622, 9.918, 16.08], [6.398, 4.549, 18.132], [3.09, 0.525, 15.661], [3.644, 5.001, 13.238]]}, "run_times": ["melt and quench of 2 cells with the learned potential PET-MAD, 64 runs (164 atoms): 3,773 to 7,438 s each on 4 vCPUs (AMD EPYC).", "r²SCAN relaxation, 128 runs (164 atoms): 340 to 8,489 s each on 16 vCPUs (AMD EPYC, Intel Xeon).", "HSE06 single point, 4 runs (164 atoms): 819 to 1,460 s each on 16 vCPUs (AMD EPYC)."]}